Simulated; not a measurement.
{"formula": "Na2LiTlBr4", "space_group": "Cmcm", "property": "refractive index and optical absorption", "method": {"name": "r²SCAN+rVV10 by independent particles, moved to HSE06's gap, without excitons, local fields, phonons or spin–orbit coupling", "program": "dft", "known_error": "In our tests on 54 crystals with direct gaps over 1.2 eV, it missed the refractive index measured below the gap by 3% on average, while Abbe numbers were about a quarter too high, and absorption near the edge was often only half the measured."}, "notes": ["If p, d or f levels of Tl form a band edge, spin–orbit coupling mixes them, which can shrink the spread between polarisations.", "The onsets share the error of HSE06's gap. In our tests on ten halides of Tl or Pb, HSE06 without spin–orbit coupling missed the measured gap by 0.3 eV on average, either way.", "In our tests on five halides of Tl or Pb, HSE06's gap with the coupling was 0.4 to 1.0 eV narrower than the measured one.", "Coordinates of k are in the reciprocal axes of the conventional cell.", "The remaining notes are on the crystal's structure and ground state.", "Without spin–orbit coupling, the gap in r²SCAN+rVV10 of a halide of Tl or Pb is typically about 10% too narrow.", "With spin–orbit coupling a gap in r²SCAN+rVV10 is usually too narrow, so it needn't be nearer the real one than the gap without."], "caution": "Some of these results are doubtful; see the notes after them.", "structure": {"cell": {"a": 4.234, "b": 14.358, "c": 14.499}, "sites": [["Na", "8f", 0, 0.3723, 0.0503], ["Li", "4c", 0, 0.8429, 0.25], ["Tl", "4c", 0, 0.1173, 0.25], ["Br", "4a", 0, 0, 0], ["Br", "4c", 0, 0.4355, 0.25], ["Br", "8f", 0, 0.2623, 0.6163]], "relaxed_in": "r²SCAN+rVV10", "starting_structure": "a calculated one from the Alexandria database"}, "values": {"refractive_index_at_long_wavelengths": 1.84, "electronic_permittivity": 3.4, "refractive_index_at_589_nm": 1.89, "refractive_index_at_589_nm_by_polarisation": {"along a": 1.9, "along b": 1.9, "along c": 1.88}, "birefringence_at_long_wavelengths": 0.021, "birefringence_at_589_nm": 0.022, "abbe_number": 25, "onset_of_direct_absorption_at_1_per_μm_eV": 5.03, "onset_above_band_gap_eV": 0.08, "onset_of_direct_absorption_at_10_per_μm_eV": 5.19, "direct_absorption_at_589_nm_per_μm": 0, "efficiency_of_an_ideal_solar_cell_0.5_μm_thick_by_direct_absorption_percent": 0.0}, "ground_state": {"method": "r²SCAN+rVV10", "program": "dft", "energy_above_hull_meV_per_atom": 26, "magnetic_order": "none"}, "notes_on_the_results": {"notes": ["Every transition is moved up by 0.48 eV, which makes the least direct gap 5.02 eV, as in HSE06. The band gap in HSE06 is 4.95 eV, and without phonons nothing is absorbed between the two.", "The transition across r²SCAN+rVV10's least direct gap, at a point near k = (0, 1, 0.33), is allowed: its Kane energy 2|p|²/m is 1.81 eV, as a mean over polarisations (0.00 along a, 4.0 along b and 1.4 along c). That is summed over the 2 transitions within about 0.03 eV of the lowest. Another strong transition lies only 0.11 eV higher, and isn't counted.", "Some polarisation reaches 1 per μm at 5.02 eV, and at 5.24 eV all of them do, a spread of 0.22 eV. By axis, it is first reached at 5.24 eV along a, 5.02 eV along b and 5.03 eV along c.", "Up to 12 eV, the mean ε₂, smoothed by 0.1 eV, has peaks of 5.2 at 5.9 eV and 4.9 at 9.9 eV.", "Spin–orbit coupling, which is left out, narrows the least direct gap by 0.35 eV, and may move the onsets by as much."]}, "run_times": {"this_property": ["HSE06 single point with band energies (16 atoms, 12 k-points, bands at 6 k-points): 15 s on 16 vCPUs (Intel Xeon).", "r²SCAN+rVV10 single point with independent-particle optics (16 atoms, 48 k-points, 24-point k-mesh for the optics, 141 bands, k·p interpolation between the k-points): 99 s on 4 vCPUs (Intel Xeon).", "r²SCAN+rVV10 single point with independent-particle optics (16 atoms, 48 k-points, 1 k-point for the optics, 44 empty bands): 45 s on 4 vCPUs (Intel Xeon).", "Together these used 14 vCPU-minutes."]}}